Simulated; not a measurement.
{"formula": "CaYSc2S4", "space_group": "P2/m", "property": "orbital make-up of the electronic states", "method": {"name": "r²SCAN, with Löwdin's projections of the states", "program": "our DFT code", "known_error": "In our tests on 61 crystals, our DFT code and VASP agreed within 0.05 eV on a centre and 1 point on a share nine times in ten, but another choice of orbitals often changes a share by 10 to 60% of itself, and typically moves a centre by 0.1 eV, or by 0.3 for an early metal's d and 0.7 for a metal's p."}, "notes": ["Our DFT code projects the states on free atoms' orbitals, made orthogonal by Löwdin's method, and our own script averages over energy, so counts and shares are approximate.", "A shell's centre is the mean energy of the middle 80% of its filled states, over all its element's atoms, and its marks are the means around their 10% and 90% points. Its count includes its share of the bonds, so a formally empty shell has one too.", "Energies are from the Fermi level, and states are counted down to −17 eV. A shell may have gaps between its marks, so its centre is a mean and needn't be a level. Weight in a distant band can pull a mark far out, and the centre too.", "Densities of states are of both spins, and are converged to about 5%, except beside narrow peaks and in dips. Those at the Fermi level are averaged over about 0.1 eV, so beside a steep edge they take in its tail.", "The rest of the states lies in shells that aren't named, such as most elements' outer s, or in no orbital, as between the atoms. Most metals' empty p shells aren't projected on, so their neighbours' counts and shares take in part of that weight.", "The empty d shell of Ca is projected on for the shares, and not for the counts.", "The d shells of Ca, Y and Sc are wide enough to take in part of the neighbours' states, so their weight in the filled states and at the Fermi level can be too high."], "values": {"filled_shells": {"Y 4d": {"electrons_per_atom": 2.2, "centre_eV": null, "lower_mark_eV": null, "upper_mark_eV": -0.4}, "Sc 3d": {"electrons_per_atom": 1.9, "centre_eV": -3.49, "lower_mark_eV": null, "upper_mark_eV": -0.2}, "S 3p": {"electrons_per_atom": 4.9, "centre_eV": -5.38, "lower_mark_eV": -6.6, "upper_mark_eV": -4.4}}, "states_at_the_fermi_level_per_eV_per_atom": 0.47, "mean_states_per_eV_per_atom_in_ranges_from_the_fermi_level": {"−1.5 to 0 eV": 0.24, "−0.3 to 0 eV": 0.38, "0 to 0.3 eV": 0.49, "0 to 1.5 eV": 0.77}, "shares_at_the_fermi_level_percent": {"Sc 3d": 61, "Y 4d": 18, "Ca 3d": 7, "S 3p": 7, "the rest": 8}, "states_at_the_fermi_level_per_eV_per_atom_of_its_element": {"Ca 3d": 0.26, "Y 4d": 0.67, "Sc 3d": 1.14, "S 3p": 0.062}}, "structure": {"cell": {"a": 6.61, "b": 3.804, "c": 6.613, "beta": 109.26}, "sites": [["Ca", "1a", 0, 0, 0], ["Y", "1e", 0.5, 0.5, 0], ["Sc", "1f", 0, 0.5, 0.5], ["Sc", "1g", 0.5, 0, 0.5], ["S", "2m", 0.2453, 0, 0.7341], ["S", "2n", 0.2568, 0.5, 0.2669]], "relaxed_in": "r²SCAN", "starting_structure": "a calculated one from the Alexandria database"}, "ground_state": {"method": "r²SCAN", "program": "our DFT code", "energy_above_hull_meV_per_atom": 37, "magnetic_order": "none"}, "notes_on_the_results": {"notes": ["Part of Y 4d lies far down, among the s bands, which pull its lower mark down to −12.3 eV, and can pull its centre too, which comes out at −4.45 eV, so neither is given as a value.", "Part of Sc 3d lies far down, among the s bands, which pull its lower mark down to −9.6 eV, so that isn't given as a value.", "Within 1.5 eV of the Fermi level the density of states, per eV and atom and averaged over about 0.1 eV, is highest (1.54) at the upper end of that range. Within 1.5 eV of the Fermi level it is lowest (0.087) at the lower end of that range."]}, "run_times": {"this_property": ["Our DFT code, r²SCAN single point with density of states, 2 runs (8 atoms, 324 k-points, 2,057-point k-mesh for the density of states): 28 s each on 16 vCPUs (AMD EPYC).", "Of these, the runs added for the analysis of the shells (methods run: r²SCAN) used 7.5 vCPU-minutes.", "Of these, the runs added for the analysis of the Fermi level (methods run: r²SCAN) used 7.5 vCPU-minutes.", "A calculation may also rest on runs that weren't added for it."]}}